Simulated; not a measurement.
{"material": "Hf₂Cu on AlN(10-10)", "family": "contacts to nitride semiconductors", "design": {"semiconductor": "AlN", "face": "(10-10)", "contact": "Hf2Cu"}, "name": "Hf₂Cu on AlN(10-10)", "semiconductor": "AlN", "semiconductor_face": "(10-10)", "contact": "Hf2Cu", "contact_structure": "relaxed from COD 1524980", "contact_space_group": "I4/mmm", "spin": "none, so any magnetic order is left out", "terminating_element": null, "segregated_element": null, "method": "Periodic cells of alternating semiconductor and contact, each with two interfaces and its own orientation of the contact, which takes the strain. The learned potential PET-MAD chose each cell's endings and arrangement. Our DFT code then relaxed all but the semiconductor's middle in r²SCAN (PAW, 480 eV). A barrier joins r²SCAN's Fermi level to the bulk's HSE06 band edges through the electrostatic potential in that middle, with spin–orbit coupling in the valence edge. It and the interface energy are means of the cell's two interfaces. The interface energy is against the bulk semiconductor and the strained contact, whose strain energy is the learned potential's, at the chemical potentials given, which are in the middle of any range that is left free, and against the pure element for any added atoms. That with no reservoir has each cell at the potentials that favour it least, of those that the two crystals allow. A relaxation has settled once its forces are under 0.12 eV/Å and the next step promises under 0.03 eV, or once they are under 0.35 eV/Å and two steps have gained under 0.03 eV.", "check_against_measurements": {"summary": "This method failed its comparison with measurements on such contacts. Against published electron barriers of 13 contacts on GaN and AlN, it was 1.16 eV off (root mean square), though studies of n-type and p-type layers differ by more than that among themselves. Within one study, the difference between two contacts was 1.00 eV off, which is worse than the 0.42 eV of predicting none. AlGaN₂, BN, most compounds and interface energies are unchecked. That comparison came before the search was made to favour stoichiometric faces, and a rerun of most of its cases was still worse than predicting none. The calculated gaps of GaN and AlN are 3.15 and 5.61 eV, against a measured 3.43 (Liu et al., MRS Proceedings) and 6.02 (Physical Review B 82, 075208, 2010). So these values are this method's, and aren't known to be a real contact's.", "properties": {}}, "notes": ["with one cell, the barrier is that of the arrangement found, and another search could give a different one", "every interface is clean and at 0 K; the search lets the outer 3 to 4 Å of each crystal mix, which for a reactive metal can take up most or all of the contact, as that may be only 11 Å thick", "the search is short and can miss the lowest arrangement, and the barriers have no image lowering or band bending", "the k-mesh is shifted to leave out the zone's centre, so states at a band's very edge aren't sampled; a negative barrier means that the Fermi level lies in the band, and its size is rough", "VASP supplied the band edges' small steps from the k-mesh to the true extrema, and the spin–orbit shift", "in choosing the cells, any more or less N than a stoichiometric face has was priced at whichever end of the semiconductor's range of chemical potentials favours it least"], "electron_barrier_eV": 2.35, "hole_barrier_eV": 3.26, "hse06_band_gap_eV": 5.61, "interface_energy_J_per_m2": 1.21, "interface_energy_with_no_reservoir_J_per_m2": 1.64, "values_are": "means over the cells", "cells_without_a_result": 0, "barrier_standard_error_eV": 0.27, "barrier_standard_error_is": "from the 0.27 eV by which such a contact's cells usually scatter", "chemical_potentials_against_the_elements_eV": {"Al": -1.63, "N": -1.63, "Hf": -0.12, "Cu": -0.23}, "cells": [{"contact_face": "(001)", "contact_strains_percent": [5.0, -1.7], "area_angstrom2": 61.8, "formula": "Al78Cu18Hf36N80", "electron_barrier_eV": 2.35, "hole_barrier_eV": 3.26, "interface_energy_J_per_m2": 1.21, "k_mesh": [4, 4, 1], "largest_force_eV_per_angstrom": 0.06, "relaxation_settled": true, "thickest_mixed_layer_angstrom": 0.0, "contact_atoms": 54, "contact_atoms_over_3.6_angstrom_from_the_semiconductors": 30, "structure_from_the_learned_potential": {"lattice_angstrom": [[6.212, 0.0, 0.0], [0.0, 9.947, 0.0], [-1.56, -2.926, 43.114]], "species": ["Cu", "Cu", "Cu", "Cu", "Cu", "Cu", "Hf", "Hf", "Hf", "Hf", "Hf", "Hf", "N", "N", "Al", "Al", "N", "N", "Al", "Al", "Al", "Al", "N", "N", "Al", "Al", "N", "N", "N", "N", "Al", "Al", "N", "N", "Al", "Al", "Al", "Al", "N", "N", "Al", "Al", "N", "N", "N", "N", "Al", "Al", "N", "N", "Al", "Al", "Al", "N", "Al", "N", "Al", "N", "Al", "N", "Al", "N", "Al", "N", "Al", "N", "Al", "N", "Al", "N", "Al", "N", "Al", "N", "Al", "N", "Al", "N", "Al", "N", "Al", "N", "Al", "N", "Al", "N", "Al", "N", "Al", "N", "Al", "N", "Al", "N", "Al", "N", "Al", "N", "Al", "N", "Al", "N", "Al", "N", "Al", "N", "Al", "N", "Al", "N", "Al", "N", "Al", "N", "Al", "N", "Al", "N", "Al", "N", "Al", "N", "Al", "N", "Al", "N", "Al", "N", "Al", "N", "Al", "N", "Al", "Al", "Al", "Al", "N", "N", "N", "N", "N", "N", "Al", "Al", "Al", "Al", "N", "N", "Al", "Al", "N", "N", "N", "N", "Al", "Al", "N", "N", "Al", "Al", "Al", "Al", "N", "N", "Al", "Al", "N", "N", "N", "N", "Hf", "Hf", "Hf", "Hf", "Hf", "Hf", "Cu", "Cu", "Cu", "Cu", "Cu", "Cu", "Hf", "Hf", "Hf", "Hf", "Hf", "Hf", "Hf", "Hf", "Hf", "Hf", "Hf", "Hf", "Cu", "Cu", "Cu", "Cu", "Cu", "Cu", "Hf", "Hf", "Hf", "Hf", "Hf", "Hf", "Hf", "Hf", "Hf", "Hf", "Hf", "Hf"], "cartesian_positions_angstrom": [[3.11, 9.822, -16.478], [6.217, 9.822, -16.478], [0.006, 6.08, -16.378], [3.108, 6.08, -16.378], [3.107, 3.136, -16.084], [0.002, 3.136, -16.084], [1.56, 7.991, -15.244], [4.666, 7.99, -15.244], [1.55, 1.255, -14.445], [4.656, 1.254, -14.445], [1.554, 4.858, -14.376], [4.659, 4.858, -14.377], [-0.003, 0.97, -13.097], [3.103, 0.97, -13.097], [3.107, 7.124, -13.027], [0.001, 7.124, -13.027], [-0.002, 5.121, -12.939], [3.105, 5.121, -12.939], [0.0, 2.969, -12.856], [3.106, 2.969, -12.856], [-0.002, 10.003, -11.381], [3.104, 0.056, -11.381], [3.105, 8.04, -11.353], [-0.001, 8.04, -11.353], [3.104, 4.955, -11.051], [6.21, 4.955, -11.051], [6.21, 3.098, -11.007], [3.104, 3.098, -11.007], [4.657, 0.555, -10.407], [1.551, 0.555, -10.407], [4.658, 7.515, -10.364], [1.552, 7.515, -10.364], [1.551, 5.617, -10.275], [4.657, 5.617, -10.275], [4.657, 2.446, -10.225], [1.551, 2.446, -10.225], [4.658, 9.948, -8.561], [1.552, 9.948, -8.561], [4.658, 8.064, -8.569], [1.552, 8.063, -8.569], [1.552, 4.986, -8.47], [4.658, 4.986, -8.47], [4.658, 3.08, -8.467], [1.552, 3.08, -8.467], [3.104, 0.591, -7.658], [6.21, 0.591, -7.658], [3.105, 7.482, -7.639], [-0.001, 7.482, -7.639], [-0.001, 5.583, -7.61], [3.105, 5.583, -7.61], [6.211, 2.491, -7.587], [3.105, 2.491, -7.587], [3.106, 0.013, -5.836], [3.106, 8.063, -5.848], [3.106, 4.989, -5.813], [3.106, 3.09, -5.817], [6.212, 0.013, -5.836], [6.212, 8.063, -5.848], [6.212, 4.989, -5.813], [6.212, 3.09, -5.817], [1.553, 7.475, -4.931], [1.553, 5.576, -4.931], [1.553, 2.501, -4.931], [1.553, 0.602, -4.931], [4.659, 7.475, -4.931], [4.659, 5.576, -4.931], [4.659, 2.501, -4.931], [4.659, 0.602, -4.931], [4.659, 0.014, -3.138], [4.659, 8.062, -3.138], [4.659, 4.988, -3.138], [4.659, 3.089, -3.138], [1.553, 0.014, -3.138], [1.553, 8.062, -3.138], [1.553, 4.988, -3.138], [1.553, 3.089, -3.138], [3.106, 7.475, -2.242], [3.106, 5.576, -2.242], [3.106, 2.501, -2.242], [3.106, 0.602, -2.242], [6.212, 7.475, -2.242], [6.212, 5.576, -2.242], [6.212, 2.501, -2.242], [6.212, 0.602, -2.242], [6.212, 0.014, -0.448], [6.212, 8.062, -0.448], [6.212, 4.988, -0.448], [6.212, 3.089, -0.448], [3.106, 0.014, -0.448], [3.106, 8.062, -0.448], [3.106, 4.988, -0.448], [3.106, 3.089, -0.448], [4.659, 7.475, 0.448], [4.659, 5.576, 0.448], [4.659, 2.501, 0.448], [4.659, 0.602, 0.448], [1.553, 7.475, 0.448], [1.553, 5.576, 0.448], [1.553, 2.501, 0.448], [1.553, 0.602, 0.448], [1.553, 0.014, 2.242], [1.553, 8.062, 2.242], [1.553, 4.988, 2.242], [1.553, 3.089, 2.242], [4.659, 0.014, 2.242], [4.659, 8.062, 2.242], [4.659, 4.988, 2.242], [4.659, 3.089, 2.242], [6.212, 7.475, 3.138], [6.212, 5.576, 3.138], [6.212, 2.501, 3.138], [6.212, 0.602, 3.138], [3.106, 7.475, 3.138], [3.106, 5.576, 3.138], [3.106, 2.501, 3.138], [3.106, 0.602, 3.138], [3.106, 0.014, 4.931], [3.106, 8.062, 4.931], [3.106, 4.988, 4.931], [3.106, 3.089, 4.931], [6.212, 0.014, 4.931], [6.212, 8.062, 4.931], [6.212, 4.988, 4.931], [6.212, 3.089, 4.931], [1.553, 7.472, 5.817], [1.553, 5.574, 5.845], [1.553, 2.503, 5.823], [1.553, 0.604, 5.83], [4.659, 7.471, 5.817], [4.658, 5.574, 5.845], [4.659, 2.503, 5.823], [4.658, 0.604, 5.83], [1.554, 9.96, 7.603], [4.66, 9.96, 7.603], [4.66, 4.984, 7.63], [1.554, 4.984, 7.63], [4.66, 8.058, 7.621], [1.554, 8.058, 7.621], [1.554, 3.089, 7.635], [4.66, 3.089, 7.635], [0.001, 0.603, 8.506], [3.106, 0.602, 8.508], [0.001, 7.464, 8.492], [3.107, 7.464, 8.493], [0.001, 2.499, 8.512], [3.107, 2.498, 8.512], [3.106, 5.567, 8.557], [6.212, 5.567, 8.557], [0.002, 9.956, 10.27], [3.108, 9.955, 10.273], [3.109, 8.055, 10.3], [0.003, 8.056, 10.299], [3.109, 3.087, 10.338], [0.003, 3.088, 10.338], [3.109, 4.978, 10.34], [0.003, 4.978, 10.34], [4.661, 0.605, 11.158], [1.554, 0.605, 11.158], [4.662, 7.469, 11.162], [1.555, 7.469, 11.162], [4.662, 2.508, 11.221], [1.556, 2.507, 11.221], [4.661, 5.576, 11.272], [1.555, 5.576, 11.272], [4.677, 9.983, 12.943], [1.542, 9.983, 12.943], [4.665, 8.018, 12.958], [1.554, 8.018, 12.958], [4.658, 3.06, 13.064], [1.555, 3.06, 13.064], [4.66, 5.187, 13.375], [1.558, 5.186, 13.375], [3.109, 2.211, 14.224], [0.003, 2.233, 14.23], [0.004, 7.958, 14.324], [3.109, 8.006, 14.316], [1.534, 0.186, 15.65], [4.673, 0.186, 15.65], [4.621, 6.403, 15.958], [1.594, 6.399, 15.956], [4.633, 3.571, 16.118], [1.583, 3.573, 16.117], [-0.001, 8.385, 17.466], [0.002, 5.092, 17.669], [-0.0, 1.763, 17.508], [3.105, 8.388, 17.472], [3.108, 5.085, 17.711], [3.106, 1.748, 17.513], [4.661, 0.069, 19.562], [4.664, 6.816, 19.65], [4.665, 3.375, 19.665], [1.55, 0.069, 19.562], [1.551, 6.816, 19.65], [1.551, 3.375, 19.665], [3.103, 1.669, 21.267], [3.103, 8.426, 21.344], [3.103, 5.138, 21.258], [6.208, 1.669, 21.273], [6.21, 8.425, 21.352], [6.209, 5.139, 21.276], [4.656, 0.103, 22.972], [4.656, 6.776, 23.006], [4.654, 3.383, 22.922], [1.552, 0.103, 22.972], [1.554, 6.776, 23.007], [1.551, 3.383, 22.922], [3.103, 1.716, 25.059], [3.106, 8.503, 25.116], [3.103, 5.021, 24.954], [-0.003, 1.715, 25.057], [0.0, 8.502, 25.114], [-0.003, 5.021, 24.952]]}, "structure_relaxed_in_r2scan": {"lattice_angstrom": [[6.212, 0.0, 0.0], [0.0, 9.947, 0.0], [-1.555, -2.838, 43.259]], "species": ["Cu", "Cu", "Cu", "Cu", "Cu", "Cu", "Hf", "Hf", "Hf", "Hf", "Hf", "Hf", "N", "N", "Al", "Al", "N", "N", "Al", "Al", "Al", "Al", "N", "N", "Al", "Al", "N", "N", "N", "N", "Al", "Al", "N", "N", "Al", "Al", "Al", "Al", "N", "N", "Al", "Al", "N", "N", "N", "N", "Al", "Al", "N", "N", "Al", "Al", "Al", "N", "Al", "N", "Al", "N", "Al", "N", "Al", "N", "Al", "N", "Al", "N", "Al", "N", "Al", "N", "Al", "N", "Al", "N", "Al", "N", "Al", "N", "Al", "N", "Al", "N", "Al", "N", "Al", "N", "Al", "N", "Al", "N", "Al", "N", "Al", "N", "Al", "N", "Al", "N", "Al", "N", "Al", "N", "Al", "N", "Al", "N", "Al", "N", "Al", "N", "Al", "N", "Al", "N", "Al", "N", "Al", "N", "Al", "N", "Al", "N", "Al", "N", "Al", "N", "Al", "N", "Al", "N", "Al", "N", "Al", "Al", "Al", "Al", "N", "N", "N", "N", "N", "N", "Al", "Al", "Al", "Al", "N", "N", "Al", "Al", "N", "N", "N", "N", "Al", "Al", "N", "N", "Al", "Al", "Al", "Al", "N", "N", "Al", "Al", "N", "N", "N", "N", "Hf", "Hf", "Hf", "Hf", "Hf", "Hf", "Cu", "Cu", "Cu", "Cu", "Cu", "Cu", "Hf", "Hf", "Hf", "Hf", "Hf", "Hf", "Hf", "Hf", "Hf", "Hf", "Hf", "Hf", "Cu", "Cu", "Cu", "Cu", "Cu", "Cu", "Hf", "Hf", "Hf", "Hf", "Hf", "Hf", "Hf", "Hf", "Hf", "Hf", "Hf", "Hf"], "cartesian_positions_angstrom": [[3.111, 9.871, -16.408], [6.208, 9.871, -16.408], [0.009, 5.979, -16.387], [3.098, 5.979, -16.387], [3.106, 3.013, -16.1], [0.001, 3.013, -16.099], [1.553, 7.903, -15.382], [4.659, 7.894, -15.385], [1.553, 1.098, -14.409], [4.659, 1.095, -14.408], [1.553, 4.902, -14.333], [4.659, 4.901, -14.334], [0.0, 0.948, -13.036], [3.105, 0.948, -13.036], [3.106, 7.258, -13.098], [-0.0, 7.258, -13.098], [-0.0, 5.198, -12.947], [3.106, 5.198, -12.947], [-0.001, 2.911, -12.888], [3.106, 2.911, -12.888], [-0.0, 9.992, -11.348], [3.106, 0.045, -11.348], [3.106, 8.052, -11.337], [-0.0, 8.052, -11.337], [3.106, 4.976, -11.084], [6.212, 4.976, -11.084], [6.212, 3.116, -11.037], [3.106, 3.116, -11.037], [4.659, 0.568, -10.373], [1.553, 0.568, -10.373], [4.659, 7.516, -10.376], [1.553, 7.516, -10.376], [1.553, 5.623, -10.277], [4.659, 5.623, -10.276], [4.659, 2.462, -10.25], [1.553, 2.462, -10.25], [4.659, 9.954, -8.558], [1.553, 9.954, -8.558], [4.659, 8.066, -8.56], [1.553, 8.066, -8.56], [1.553, 4.992, -8.49], [4.659, 4.992, -8.49], [4.659, 3.087, -8.474], [1.553, 3.087, -8.474], [3.106, 0.596, -7.644], [6.212, 0.596, -7.644], [3.106, 7.482, -7.645], [0.0, 7.482, -7.645], [-0.0, 5.583, -7.61], [3.106, 5.583, -7.61], [6.212, 2.495, -7.599], [3.106, 2.495, -7.599], [3.106, 0.013, -5.84], [3.106, 8.062, -5.842], [3.106, 4.989, -5.821], [3.106, 3.09, -5.815], [6.212, 0.013, -5.84], [6.212, 8.062, -5.842], [6.212, 4.989, -5.822], [6.212, 3.09, -5.815], [1.553, 7.475, -4.931], [1.553, 5.576, -4.931], [1.553, 2.501, -4.931], [1.553, 0.602, -4.931], [4.659, 7.475, -4.931], [4.659, 5.576, -4.931], [4.659, 2.501, -4.931], [4.659, 0.602, -4.931], [4.659, 0.014, -3.138], [4.659, 8.062, -3.138], [4.659, 4.988, -3.138], [4.659, 3.089, -3.138], [1.553, 0.014, -3.138], [1.553, 8.062, -3.138], [1.553, 4.988, -3.138], [1.553, 3.089, -3.138], [3.106, 7.475, -2.242], [3.106, 5.576, -2.242], [3.106, 2.501, -2.242], [3.106, 0.602, -2.242], [6.212, 7.475, -2.242], [6.212, 5.576, -2.242], [6.212, 2.501, -2.242], [6.212, 0.602, -2.242], [6.212, 0.014, -0.448], [6.212, 8.062, -0.448], [6.212, 4.988, -0.448], [6.212, 3.089, -0.448], [3.106, 0.014, -0.448], [3.106, 8.062, -0.448], [3.106, 4.988, -0.448], [3.106, 3.089, -0.448], [4.659, 7.475, 0.448], [4.659, 5.576, 0.448], [4.659, 2.501, 0.448], [4.659, 0.602, 0.448], [1.553, 7.475, 0.448], [1.553, 5.576, 0.448], [1.553, 2.501, 0.448], [1.553, 0.602, 0.448], [1.553, 0.014, 2.242], [1.553, 8.062, 2.242], [1.553, 4.988, 2.242], [1.553, 3.089, 2.242], [4.659, 0.014, 2.242], [4.659, 8.062, 2.242], [4.659, 4.988, 2.242], [4.659, 3.089, 2.242], [6.212, 7.475, 3.138], [6.212, 5.576, 3.138], [6.212, 2.501, 3.138], [6.212, 0.602, 3.138], [3.106, 7.475, 3.138], [3.106, 5.576, 3.138], [3.106, 2.501, 3.138], [3.106, 0.602, 3.138], [3.106, 0.014, 4.931], [3.106, 8.062, 4.931], [3.106, 4.988, 4.931], [3.106, 3.089, 4.931], [6.212, 0.014, 4.931], [6.212, 8.062, 4.931], [6.212, 4.988, 4.931], [6.212, 3.089, 4.931], [1.553, 7.47, 5.827], [1.553, 5.572, 5.843], [1.553, 2.503, 5.829], [1.553, 0.604, 5.821], [4.659, 7.47, 5.827], [4.659, 5.572, 5.843], [4.659, 2.503, 5.829], [4.659, 0.604, 5.821], [1.553, 9.959, 7.607], [4.659, 9.959, 7.607], [4.659, 4.986, 7.646], [1.553, 4.986, 7.646], [4.659, 8.057, 7.619], [1.553, 8.057, 7.619], [1.553, 3.09, 7.625], [4.659, 3.09, 7.625], [-0.0, 0.603, 8.493], [3.106, 0.602, 8.494], [0.0, 7.465, 8.514], [3.106, 7.465, 8.514], [0.0, 2.504, 8.519], [3.106, 2.503, 8.519], [3.106, 5.569, 8.563], [6.212, 5.57, 8.563], [0.0, 9.952, 10.273], [3.106, 9.952, 10.276], [3.106, 8.052, 10.303], [0.0, 8.052, 10.303], [3.106, 3.101, 10.315], [0.0, 3.102, 10.315], [3.106, 4.987, 10.382], [0.0, 4.988, 10.382], [4.66, 0.618, 11.13], [1.552, 0.618, 11.13], [4.659, 7.46, 11.197], [1.553, 7.46, 11.197], [4.659, 2.514, 11.199], [1.553, 2.514, 11.199], [4.659, 5.57, 11.307], [1.554, 5.57, 11.307], [4.662, 10.03, 12.937], [1.55, 10.03, 12.937], [4.66, 8.095, 12.95], [1.553, 8.095, 12.95], [4.658, 3.038, 13.024], [1.554, 3.038, 13.024], [4.658, 5.169, 13.434], [1.554, 5.169, 13.434], [3.106, 2.205, 14.164], [0.0, 2.211, 14.166], [0.0, 7.978, 14.304], [3.106, 7.989, 14.304], [1.55, 0.235, 15.645], [4.662, 0.235, 15.645], [4.655, 6.492, 15.97], [1.557, 6.49, 15.969], [4.648, 3.625, 16.071], [1.563, 3.626, 16.07], [-0.001, 8.472, 17.49], [-0.0, 5.139, 17.661], [-0.0, 1.788, 17.49], [3.105, 8.474, 17.494], [3.106, 5.142, 17.674], [3.105, 1.786, 17.494], [4.659, 0.138, 19.562], [4.66, 6.846, 19.616], [4.66, 3.416, 19.618], [1.551, 0.138, 19.562], [1.55, 6.845, 19.617], [1.551, 3.416, 19.618], [3.105, 1.727, 21.335], [3.105, 8.501, 21.353], [3.105, 5.13, 21.259], [6.211, 1.727, 21.34], [6.211, 8.5, 21.357], [6.211, 5.129, 21.268], [4.657, 0.146, 23.065], [4.657, 6.812, 23.003], [4.656, 3.426, 22.987], [1.552, 0.146, 23.065], [1.552, 6.812, 23.003], [1.552, 3.426, 22.987], [3.104, 1.775, 25.165], [3.104, 8.481, 25.181], [3.104, 5.114, 24.978], [-0.002, 1.769, 25.161], [-0.002, 8.476, 25.18], [-0.001, 5.111, 24.977]]}}], "notes_on_the_results": {"notes": ["the search could add or remove atoms at the chemical potentials given, as if from a reservoir, and the interface energy includes what that gained; had the two crystals been their only source, with pure elements left over, the same cells would give 1.64 J/m², or less if those elements reacted in turn"]}, "run_times": ["structure search with the learned potential PET-MAD (212 atoms): 1,000 s on 16 vCPUs (AMD EPYC).", "r²SCAN relaxation in our DFT code (212 atoms): 621 s on 16 vCPUs (Intel Xeon).", "r²SCAN single point in our DFT code (212 atoms): 3,306 s on 16 vCPUs (Intel Xeon)."]}